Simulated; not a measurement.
{"material": "amorphous Si₄₁Mg₃₁Al₂₈ oxide", "nominal_atomic_percent": {"Al": 10.98, "Mg": 12.16, "O": 60.78, "Si": 16.08}, "how_its_cells_were_made": "The learned potential PET-MAD-S 1.6 cooled 6 melts of about 100 atoms (starting temperature 3700 to 4200 K) at 80 to 92 K/ps, with its pressure corrected to DFT's, to 45% of their starting temperature, and then to 300 K in a few ps. VASP, in r²SCAN+rVV10 without spin, then relaxed each glass's atoms and volume at 0 K. Springs kept the hot anions from pairing. So fast a quench leaves more disorder than a real glass has, and the composition may really crystallise or unmix.", "cell": "Number 4 of 6. One cell's values scatter about the glass's.", "atoms_in_the_cell": {"Al": 12, "Mg": 12, "O": 62, "Si": 16}, "structure": {"method": "A learned potential's quench, last relaxed in r²SCAN+rVV10 by our DFT code.", "cubic_cell_side_angstrom": 10.502, "positions_angstrom": {"Al": [[3.04, 3.21, 8.61], [3.94, 1.02, 7.46], [5.13, 1.67, 4.23], [4.13, 6.27, 1.39], [5.98, 0.27, 10.2], [2.29, 8.72, 1.16], [3.78, 1.31, 1.26], [3.36, 9.7, 5.71], [4.81, 9.5, 2.25], [6.06, 8.69, 5.22], [7.47, 9.96, 2.52], [0.6, 1.98, 4.0]], "Mg": [[9.14, 0.49, 9.6], [1.86, 6.37, 6.64], [8.7, 6.49, 9.72], [0.9, 5.16, 4.49], [6.34, 2.75, 9.41], [3.44, 8.54, 8.9], [1.62, 5.8, 10.25], [7.73, 3.38, 4.82], [1.44, 0.82, 10.14], [5.12, 4.51, 3.36], [10.32, 7.82, 3.68], [8.4, 8.51, 6.99]], "O": [[5.13, 6.75, 9.61], [6.62, 1.77, 5.33], [0.14, 0.3, 6.69], [7.02, 7.32, 5.71], [9.58, 2.19, 4.95], [7.39, 1.04, 9.66], [4.99, 1.71, 0.09], [3.46, 9.81, 7.43], [6.93, 4.79, 9.49], [4.49, 0.79, 2.8], [6.28, 10.01, 1.25], [8.03, 4.76, 6.4], [1.85, 6.98, 4.55], [5.62, 5.15, 1.43], [0.09, 2.87, 7.15], [6.2, 9.34, 3.62], [9.01, 9.17, 2.67], [9.56, 4.62, 8.64], [5.17, 7.83, 1.34], [6.42, 4.96, 4.65], [7.48, 7.82, 10.34], [3.34, 10.13, 0.91], [8.38, 5.51, 1.07], [10.05, 5.89, 3.18], [10.41, 2.07, 9.57], [4.31, 4.31, 9.04], [6.84, 9.8, 6.43], [8.1, 1.08, 2.43], [0.18, 7.01, 9.65], [2.87, 1.5, 8.91], [3.57, 2.77, 6.95], [5.69, 1.36, 7.8], [8.34, 1.38, 7.16], [4.04, 6.2, 3.24], [5.53, 5.68, 7.1], [8.61, 6.79, 7.79], [4.26, 8.18, 5.2], [1.76, 9.51, 5.15], [0.82, 8.67, 2.11], [0.03, 5.64, 6.27], [1.03, 8.27, 7.38], [1.63, 9.19, 9.76], [1.14, 3.53, 3.21], [2.81, 4.78, 1.31], [9.54, 9.29, 8.63], [3.31, 8.64, 2.89], [6.28, 2.81, 3.16], [0.42, 0.6, 3.06], [3.2, 6.57, 8.07], [9.76, 8.61, 5.47], [8.74, 3.62, 2.83], [7.28, 3.17, 0.79], [0.27, 4.39, 1.05], [1.57, 4.11, 9.01], [2.82, 7.17, 0.53], [4.35, 0.6, 5.51], [4.09, 3.13, 4.36], [2.22, 2.23, 1.14], [5.3, 9.26, 9.52], [1.85, 2.02, 5.19], [10.29, 0.04, 0.59], [2.39, 4.67, 5.67]], "Si": [[0.53, 9.31, 6.15], [0.39, 8.45, 8.95], [9.52, 4.87, 2.07], [9.8, 1.65, 6.47], [7.57, 2.54, 2.24], [1.7, 3.69, 1.68], [4.6, 5.78, 8.42], [0.12, 3.37, 8.69], [6.82, 0.92, 6.7], [9.28, 5.46, 7.23], [6.7, 5.74, 5.99], [2.92, 3.18, 5.5], [6.94, 4.78, 0.56], [5.93, 7.99, 10.37], [3.3, 7.43, 3.98], [10.33, 9.99, 2.07]]}}, "density": {"method": "The volume that VASP's r²SCAN+rVV10 gave after the learned potential's quench.", "known_error": "It was 4% from the measured density (root mean square) in 45 oxide glasses and dense films.", "g_per_cm3": 2.95}, "thermal_conductivity": {"method": "Calculated by the harmonic theory of Allen and Feldman, in r²SCAN+rVV10 without spin, by our plane-wave PAW DFT code. That relaxed the cell's atoms again at its volume, to 0.003 eV/Å, and found its force constants by perturbation theory, at 500 eV and Γ. They were interpolated to 4×4×4 wavevectors, with the long-ranged forces of the Born charges. A mode's diffusivity sums its couplings to the others by the heat flux, and we gave that sum's delta function a Gaussian's standard deviation of 1.4 meV, which is four spacings of the lower half of the modes. The modes have Bose–Einstein statistics, and the structure is frozen at every temperature. Anharmonicity, the long free paths of sound waves, any electrons' heat and a film's interfaces are left out.", "known_error": "It usually reads low, and it failed its check on films. For about 55 bulk oxide glasses at room temperature, it gave a median 0.8 of the measured value, and 0.65 to 1.1 for eight in ten. About a quarter of those were measured as diffusivities, which we multiplied by our own heat capacities. For 19 oxide and nitride films the median was 0.8 too, but that range was 0.5 to 1.6, and it predicted the changes between one laboratory's films no better than assuming none. In–Zn and In–Ga–Zn oxides read 0.45 to 0.75, and no oxide of Hf or Zr could be checked. Other temperatures are nearly unchecked, and the cold values can be much lower still, as Si₃N₄'s was at 100 K.", "at_300_k_w_per_m_k": 1.27, "along_x_y_and_z_at_300_k_w_per_m_k": [1.35, 1.32, 1.14], "by_temperature_w_per_m_k": {"100 K": 0.563, "150 K": 0.841, "200 K": 1.04, "250 K": 1.17, "300 K": 1.27, "400 K": 1.4, "500 K": 1.47, "600 K": 1.52}}, "dielectric_response": {"method": "Perturbation theory in r²SCAN+rVV10 by our DFT code, on a shifted 2×2×2 mesh, with the ions' part from the harmonic modes at Γ. One soft mode can dominate that part in a cell.", "known_error": "These weren't themselves checked against measurements. In 356 oxide cells both constants were a median 2% above those of a method in VASP, whose static constant erred by about 25% against measured oxides. That one was 1.6 to 1.8 times too high for five of nine films with much La or Zr, and only 0.4 to 0.6 of the four highest measured constants, those of Nb₂O₅, SrTa₂O₆, LaLuO₃ and a bismuth borate.", "electronic_dielectric_constant": 2.66, "static_dielectric_constant": 7.71, "mean_born_charges_e": {"Al": 2.73, "Mg": 2.1, "O": -1.75, "Si": 3.15}}, "run_times": ["r²SCAN+rVV10 relaxation, perturbation theory with a field and Allen–Feldman sums in our DFT code (102 atoms): 396 s on 16 vCPUs (AMD EPYC)."]}